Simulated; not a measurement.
{"material": "amorphous Ta₆₇La₃₃ oxide", "nominal_atomic_percent": {"La": 10.41, "O": 68.45, "Ta": 21.14}, "how_its_cells_were_made": "The learned potential PET-MAD-S 1.6 cooled 6 melts of about 102 atoms (starting temperature 4300 to 4500 K) at 95 to 99 K/ps, with its pressure corrected to DFT's, to 45% of their starting temperature, and then to 300 K in a few ps. VASP, in r²SCAN+rVV10 without spin, then relaxed each glass's atoms and volume at 0 K. Springs kept the hot anions from pairing. So fast a quench leaves more disorder than a real glass has, and the composition may really crystallise or unmix.", "cell": "Number 6 of 6. One cell's values scatter about the glass's.", "atoms_in_the_cell": {"La": 10, "O": 70, "Ta": 22}, "structure": {"method": "A learned potential's quench, last relaxed in r²SCAN+rVV10 by our DFT code.", "cubic_cell_side_angstrom": 11.374, "positions_angstrom": {"La": [[4.35, 9.74, 11.29], [5.0, 3.08, 3.11], [8.01, 3.27, 0.82], [4.04, 4.13, 10.92], [2.43, 7.43, 2.35], [9.61, 7.65, 1.37], [10.46, 0.0, 2.8], [10.36, 8.07, 8.25], [2.47, 1.25, 8.13], [6.68, 6.43, 8.89]], "O": [[0.3, 6.57, 2.01], [7.19, 1.65, 5.31], [6.11, 6.34, 3.27], [5.05, 11.26, 9.34], [1.24, 1.2, 3.53], [5.75, 10.98, 4.87], [9.67, 2.08, 7.37], [2.5, 11.2, 10.32], [5.75, 8.7, 9.36], [10.04, 8.87, 3.64], [0.19, 4.52, 5.12], [1.78, 6.77, 4.55], [4.51, 8.53, 3.81], [2.42, 5.32, 1.12], [6.09, 2.53, 10.64], [9.6, 3.2, 10.14], [2.04, 8.89, 0.38], [2.76, 10.0, 4.86], [6.88, 11.14, 11.17], [5.58, 10.34, 2.16], [3.88, 1.0, 3.57], [8.65, 3.97, 5.62], [2.38, 5.04, 6.87], [8.81, 9.37, 9.69], [6.79, 10.88, 7.13], [1.08, 8.04, 6.75], [0.89, 0.35, 1.08], [3.08, 10.51, 2.08], [5.84, 4.3, 5.03], [9.28, 0.08, 5.68], [10.77, 0.24, 10.1], [2.98, 3.3, 9.0], [8.97, 0.9, 1.14], [5.33, 6.08, 10.71], [0.6, 9.25, 9.35], [5.17, 4.9, 7.79], [8.75, 9.01, 6.34], [2.67, 5.8, 9.69], [4.53, 7.76, 1.26], [10.31, 7.02, 10.54], [8.82, 6.31, 3.55], [3.32, 2.33, 1.24], [0.54, 2.61, 8.8], [6.45, 1.63, 1.9], [4.22, 11.34, 6.92], [4.34, 2.57, 6.23], [8.97, 6.08, 8.5], [8.08, 11.16, 3.54], [7.59, 3.79, 3.03], [6.28, 1.9, 7.94], [10.63, 9.84, 0.52], [8.33, 9.78, 1.19], [8.43, 0.84, 9.57], [7.89, 5.08, 10.55], [4.4, 6.36, 5.53], [7.37, 6.6, 5.65], [7.31, 8.8, 4.31], [1.44, 2.21, 6.11], [5.69, 8.52, 6.53], [0.43, 4.63, 10.53], [7.43, 7.22, 0.79], [3.41, 9.17, 7.99], [1.13, 10.89, 7.14], [2.9, 3.78, 4.33], [10.4, 6.89, 5.84], [10.32, 2.11, 4.25], [0.63, 3.54, 2.41], [5.61, 4.51, 1.36], [9.9, 4.97, 0.81], [0.23, 5.75, 7.98]], "Ta": [[1.57, 4.68, 8.88], [0.99, 10.17, 10.87], [9.1, 7.76, 4.8], [7.73, 10.42, 5.43], [7.2, 11.3, 1.86], [4.28, 10.49, 3.69], [4.23, 4.6, 6.28], [1.2, 3.0, 4.5], [0.84, 6.08, 5.95], [5.86, 6.44, 1.15], [10.28, 1.83, 9.14], [2.37, 0.95, 2.05], [0.53, 4.9, 1.19], [2.15, 9.53, 6.61], [9.7, 5.3, 10.09], [6.52, 1.06, 9.67], [9.08, 2.07, 5.6], [9.04, 10.66, 10.92], [7.6, 4.96, 4.44], [5.25, 9.72, 7.9], [5.6, 1.19, 6.35], [5.74, 7.49, 4.8]]}}, "density": {"method": "The volume that VASP's r²SCAN+rVV10 gave after the learned potential's quench.", "known_error": "It was 4% from the measured density (root mean square) in 45 oxide glasses and dense films.", "g_per_cm3": 7.32}, "thermal_conductivity": {"method": "Calculated by the harmonic theory of Allen and Feldman, in r²SCAN+rVV10 without spin, by our plane-wave PAW DFT code. That relaxed the cell's atoms again at its volume, to 0.003 eV/Å, and found its force constants by perturbation theory, at 500 eV and Γ. They were interpolated to 4×4×4 wavevectors, with the long-ranged forces of the Born charges. A mode's diffusivity sums its couplings to the others by the heat flux, and we gave that sum's delta function a Gaussian's standard deviation of 0.98 meV, which is four spacings of the lower half of the modes. The modes have Bose–Einstein statistics, and the structure is frozen at every temperature. Anharmonicity, the long free paths of sound waves, any electrons' heat and a film's interfaces are left out.", "known_error": "It usually reads low, and it failed its check on films. For about 55 bulk oxide glasses at room temperature, it gave a median 0.8 of the measured value, and 0.65 to 1.1 for eight in ten. About a quarter of those were measured as diffusivities, which we multiplied by our own heat capacities. For 19 oxide and nitride films the median was 0.8 too, but that range was 0.5 to 1.6, and it predicted the changes between one laboratory's films no better than assuming none. In–Zn and In–Ga–Zn oxides read 0.45 to 0.75, and no oxide of Hf or Zr could be checked. Other temperatures are nearly unchecked, and the cold values can be much lower still, as Si₃N₄'s was at 100 K.", "at_300_k_w_per_m_k": 0.661, "along_x_y_and_z_at_300_k_w_per_m_k": [0.654, 0.654, 0.676], "by_temperature_w_per_m_k": {"100 K": 0.361, "150 K": 0.477, "200 K": 0.559, "250 K": 0.618, "300 K": 0.661, "400 K": 0.717, "500 K": 0.748, "600 K": 0.768}}, "dielectric_response": {"method": "Perturbation theory in r²SCAN+rVV10 by our DFT code, on a shifted 2×2×2 mesh, with the ions' part from the harmonic modes at Γ. One soft mode can dominate that part in a cell.", "known_error": "These weren't themselves checked against measurements. In 356 oxide cells both constants were a median 2% above those of a method in VASP, whose static constant erred by about 25% against measured oxides. That one was 1.6 to 1.8 times too high for five of nine films with much La or Zr, and only 0.4 to 0.6 of the four highest measured constants, those of Nb₂O₅, SrTa₂O₆, LaLuO₃ and a bismuth borate.", "electronic_dielectric_constant": 4.14, "static_dielectric_constant": 20.2, "mean_born_charges_e": {"La": 4.44, "O": -2.42, "Ta": 5.67}}, "run_times": ["r²SCAN+rVV10 relaxation, perturbation theory with a field and Allen–Feldman sums in our DFT code (102 atoms): 673 s on 16 vCPUs (AMD EPYC)."]}